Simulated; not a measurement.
{"formula": "Sr3ScP3", "space_group": "P2_1/c", "property": "orbital make-up of the electronic states", "method": {"name": "r²SCAN+rVV10, with Löwdin's projections of the states", "program": "our DFT code", "known_error": "In our tests on 61 crystals, our DFT code and VASP agreed within 0.05 eV on a centre and 1 point on a share nine times in ten, but another choice of orbitals often changes a share by 10 to 60% of itself, and typically moves a centre by 0.1 eV, or by 0.3 for an early metal's d and 0.7 for a metal's p."}, "notes": ["Our DFT code projects the states on free atoms' orbitals, made orthogonal by Löwdin's method, and our own script averages over energy, so counts and shares are approximate.", "A shell's centre is the mean energy of the middle 80% of its filled states, over all its element's atoms, and its marks are the means around their 10% and 90% points. Its count includes its share of the bonds, so a formally empty shell has one too.", "Energies are from the valence-band top, and states are counted down to −17 eV. A shell may have gaps between its marks, so its centre is a mean and needn't be a level. Weight in a distant band can pull a mark far out, and the centre too.", "The shares of the highest filled and the lowest empty state are means over any states that are degenerate with them. Those within 0.3 eV can differ, since a flatter band nearby can outweigh that state.", "The rest of the states lies in shells that aren't named, such as most elements' outer s, or in no orbital, as between the atoms. Most metals' empty p shells aren't projected on, so their neighbours' counts and shares take in part of that weight.", "The empty d shell of Sr is projected on for the shares, and not for the counts.", "The d shells of Sr and Sc are wide enough to take in part of the neighbours' states, so their weight in the filled states can be too high.", "The remaining notes are on the crystal's structure and ground state.", "The gap in r²SCAN+rVV10 is typically 20 to 30% too narrow, by our tests."], "caution": "The crystal's structure or ground state is in some doubt; see the notes after the results.", "structure": {"cell": {"a": 8.717, "b": 7.664, "c": 12.157, "beta": 96.72}, "sites": [["Sr", "4e", 0.0901, 0.1666, 0.1269], ["Sr", "4e", 0.3125, 0.7356, 0.79], ["Sr", "4e", 0.4008, 0.2336, 0.9201], ["Sc", "4e", 0.1716, 0.5882, 0.0486], ["P", "4e", 0.0842, 0.0584, 0.3644], ["P", "4e", 0.2584, 0.6068, 0.5131], ["P", "4e", 0.3805, 0.0766, 0.6636]], "relaxed_in": "r²SCAN+rVV10", "starting_structure": "a calculated one from the Alexandria database"}, "values": {"filled_shells": {"Sc 3d": {"electrons_per_atom": 1.8, "centre_eV": null, "lower_mark_eV": null, "upper_mark_eV": -0.4}, "P 3p": {"electrons_per_atom": 4.7, "centre_eV": -0.91, "lower_mark_eV": -2.0, "upper_mark_eV": -0.2}}, "shares_within_0.3_eV_of_the_valence_band_top_percent": {"P 3p": 75, "Sr 4d": 18, "Sc 3d": 4, "the rest": 3}, "shares_within_0.3_eV_of_the_conduction_band_bottom_percent": {"Sc 3d": 55, "Sr 4d": 33, "P 3p": 3, "the rest": 9}, "shares_of_the_highest_filled_state_percent": {"P 3p": 79, "Sr 4d": 17, "Sc 3d": 2, "the rest": 2}, "shares_of_the_lowest_empty_state_percent": {"Sc 3d": 48, "Sr 4d": 40, "P 3p": 3, "the rest": 9}}, "ground_state": {"method": "r²SCAN+rVV10", "program": "our DFT code", "energy_above_hull_meV_per_atom": 33, "magnetic_order": "none"}, "notes_on_the_results": {"notes": ["Part of Sc 3d lies far down, among the s bands, which pull its lower mark down to −5.7 eV, and can pull its centre too, which comes out at −1.18 eV, so neither is given as a value.", "The remaining notes are on the crystal's structure and ground state.", "The crystal lies 33 meV per atom above another structure of this formula, one built by analogy with a form of Sr₃InP₃, in space group Pnma."]}, "run_times": {"this_property": ["Our DFT code, r²SCAN+rVV10 single point with density of states, 2 runs (28 atoms, 36 k-points, 280-point k-mesh for the density of states): 2.0 to 2.1 min each on 16 vCPUs (AMD EPYC).", "Of these, the runs added for the analysis of the shells (methods run: r²SCAN+rVV10) used 34 vCPU-minutes.", "Of these, the runs added for the analysis of the band edges (methods run: r²SCAN+rVV10) used 31 vCPU-minutes.", "A calculation may also rest on runs that weren't added for it."]}}